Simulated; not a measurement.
{"material": "amorphous SiO₂/largely crystalline HfO₂ with an oxide layer of 50% Ge and 50% Rb, at 3.6×10¹⁴ cations/cm²", "family": "thinner and thicker dipole layers between amorphous silica and largely crystalline hafnia", "design": {"dopant": "Rb", "codopant": "Ge", "share": 50, "cations": 4}, "added_cations_1e14_per_cm2": {"Ge": 1.81, "Rb": 1.81}, "method": "Learned potentials made this structure. NEP89 quenched the two films, and PET-MAD relaxed them, and then, with every mass set to 25 u, melted the middle of the stack at 5000 K, held it at 3200 K for 4.5 ps, cooled it to 1400 K in 9 ps and then to 100 K, and relaxed it. r²SCAN at 500 eV (PAW, Γ point, dipole correction) then relaxed it for up to 12 steps, towards 0.12 eV/Å. Atoms tagged 0 stayed where the potentials put them, and those tagged 2 moved as one body. The undoped stacks' and crystalline oxides' values were calculated beforehand in the DFT code, with the same PAW files. A threshold shift is the vacuum step of a blank, which is the same stack with a layer of HfO₂, less this stack's. The blank's layer has as many cations as this one. What HSE06 adds to the blank is taken from a blank with eight. No cell was tested for whether bonds still join the silica to the hafnia.", "check_against_measurements": "At this dose the method failed its check. With La, Al and Y, mean shifts from the blank were 0.165 V off, where predicting no shift gives 0.166, though the three came out in the measured order. From the stack with no layer, which wasn't the check's zero, they were 0.05 V off. The measured values were interpolated or scaled from other doses, and the other elements and quantities are unchecked at this one. No measured shift was compared for Ge. No measured shift was compared for Rb.", "limits": "There is no silicon channel, gate metal or fixed charge, and the layer was put at the interface by hand. The potentials have no explicit long-range electrostatics. PET-MAD's energies favour large dipoles more than r²SCAN's do, so it probably exaggerates differences between layers. The slab's free faces can set its gap. The melt's height is fixed by an assumed volume for each oxide, which the added thickness mostly repeats.", "note": "This is one small glass. Its step scatters from glass to glass by 0.6 to 1.2 V, depending on the layer, so only the mean of many is a prediction. A state's shares are as the DFT code divides it among the atoms, and another division would give other shares.", "zero_of_the_shifts": "The blank only adds HfO₂ to HfO₂, which should shift nothing, yet its vacuum step lies 0.21 ± 0.05 V from that of the stack with no layer, for an unknown cause. So the zero of these shifts is unsure by about that much, and those from the blank were mostly more negative than the measured ones.", "threshold_shift_of_all_cells_V": {"mean": -0.811, "standard_error": 0.086, "cells": 125, "mean_from_the_stack_with_no_layer": -0.596}, "r2SCAN": {"vacuum_step_hafnia_less_silica_eV": 0.22, "slab_gap_eV": 3.821, "highest_filled_state_shares": {"Si": 0.0, "O": 0.95, "Hf": 0.04, "Ge": 0.01, "Rb": 0.0}, "lowest_empty_state_shares": {"Si": 0.28, "O": 0.68, "Hf": 0.0, "Ge": 0.01, "Rb": 0.02}, "threshold_shift_V": -1.372, "largest_force_left_eV_per_angstrom": 0.108, "dopants": {"Ge": {"effective_coordination_number": 3.89, "oxygen_bond_angstrom": 1.754, "share_of_its_oxygens_on_Si": 0.5, "share_of_its_oxygens_on_Hf": 0.5}, "Rb": {"effective_coordination_number": 7.05, "oxygen_bond_angstrom": 3.004, "share_of_its_oxygens_on_Si": 0.69, "share_of_its_oxygens_on_Hf": 0.38}}, "Si_O_Si_bridges": 41, "oxygens_on_one_Si": 14, "O_O_bonds": 0}, "structure_from_the_learned_potentials": {"cell_angstrom": [10.5, 10.5, 28.0], "elements": "Si O O O O Si O Si O O O O O O O O Si O O O O Si Si O Si Si Si Si O O O O O O O O O Si O O O Si Si O O O Si O Si Si Si Si O O Si O O O O O O O Si Si O O Si Si O Si O O Hf O O O Hf O O Hf O Hf Hf Hf O O O Hf Hf Hf O O O O O O O O O O O Hf O Hf Hf O O O Hf Hf O Hf O Hf O O O O O Hf Hf O O O O O Hf O O O O Hf Hf O Hf O O O O O O O Hf Hf Ge O O Rb O O O Rb Ge", "tags": "111110011001101000000000011101110111111111001001100110110110101100000001212111111121211212121212122122221121111111212222212221112212211122221222111111111", "positions_angstrom": [[2.838, 0.212, 11.108], [4.492, 2.882, 13.226], [8.255, 10.057, 13.03], [8.402, 9.047, 10.611], [4.163, 0.375, 10.228], [8.188, 0.898, 6.842], [1.486, 5.811, 5.193], [4.649, 9.228, 13.071], [0.326, 6.016, 12.124], [5.612, 6.841, 7.19], [10.018, 4.666, 8.452], [8.202, 3.281, 9.987], [6.199, 4.147, 11.652], [2.063, 1.444, 7.813], [4.769, 10.483, 14.037], [3.98, 1.221, 5.864], [5.26, 0.381, 6.435], [0.76, 6.857, 7.508], [5.217, 0.581, 8.036], [10.128, 4.132, 5.946], [8.543, 2.496, 7.169], [6.962, 6.324, 7.988], [1.515, 7.2, 6.102], [6.756, 0.891, 6.03], [4.861, 9.972, 9.144], [1.075, 4.84, 11.288], [9.605, 2.51, 10.377], [8.67, 1.118, 12.91], [9.312, 0.175, 5.868], [2.256, 2.387, 14.187], [8.447, 5.36, 11.52], [2.399, 4.268, 12.087], [3.102, 7.544, 6.316], [3.325, 9.461, 12.068], [2.575, 1.648, 11.761], [3.626, 5.948, 15.887], [6.191, 9.321, 9.698], [2.286, 3.074, 18.029], [1.605, 10.437, 10.064], [10.325, 1.726, 9.15], [6.696, 5.498, 9.425], [2.902, 2.858, 12.802], [1.259, 4.335, 5.906], [4.125, 8.691, 8.451], [1.545, 5.537, 9.855], [7.865, 5.227, 7.123], [2.407, 1.551, 6.183], [8.513, 7.573, 12.724], [9.273, 6.15, 12.668], [0.943, 5.465, 8.329], [9.067, 4.085, 7.201], [7.695, 9.16, 9.155], [2.052, 0.033, 15.395], [0.387, 9.993, 7.732], [7.747, 8.857, 12.113], [0.266, 3.735, 15.331], [1.448, 0.438, 5.487], [9.302, 1.362, 11.442], [4.262, 7.864, 13.878], [7.754, 7.709, 8.421], [0.139, 3.57, 11.023], [8.077, 10.421, 8.187], [7.388, 4.556, 10.62], [10.098, 5.164, 15.511], [0.643, 8.482, 5.549], [5.111, 9.277, 6.111], [0.287, 9.986, 6.109], [4.492, 8.036, 6.994], [2.027, 2.975, 5.449], [0.948, 0.635, 8.733], [1.867, 4.512, 7.409], [0.736, 3.234, 18.435], [8.374, 9.822, 21.269], [5.913, 6.631, 18.705], [4.493, 9.816, 22.755], [9.277, 5.625, 14.178], [2.156, 10.136, 17.333], [8.973, 5.042, 16.775], [7.232, 1.863, 12.926], [2.148, 6.536, 17.307], [5.527, 2.1, 15.711], [5.178, 1.003, 18.703], [0.539, 1.061, 22.366], [4.662, 8.279, 18.762], [7.259, 1.074, 20.985], [2.307, 2.14, 16.72], [8.765, 7.919, 17.02], [5.791, 1.068, 22.379], [7.385, 6.506, 17.288], [3.131, 6.307, 21.274], [3.235, 9.785, 19.171], [1.684, 9.809, 22.793], [3.393, 6.507, 19.104], [4.494, 6.31, 22.756], [0.318, 0.564, 17.419], [1.686, 6.306, 22.793], [4.137, 0.416, 17.075], [6.939, 6.322, 22.807], [1.689, 2.807, 22.792], [0.604, 6.14, 18.66], [4.544, 4.566, 20.791], [0.542, 8.059, 22.37], [4.54, 1.064, 20.794], [0.541, 4.559, 22.369], [3.774, 1.298, 15.235], [5.684, 2.996, 18.52], [4.496, 2.818, 22.748], [6.965, 3.981, 14.63], [0.402, 1.8, 15.597], [9.891, 8.003, 18.613], [6.143, 7.558, 16.032], [6.986, 2.959, 16.628], [2.967, 4.513, 17.729], [9.829, 4.602, 18.709], [9.786, 1.073, 20.782], [3.246, 2.459, 19.166], [9.791, 8.067, 20.786], [4.544, 8.058, 20.797], [9.744, 9.822, 22.74], [5.79, 4.569, 22.381], [8.377, 6.322, 21.274], [5.96, 9.672, 18.972], [7.262, 8.07, 20.989], [6.939, 2.82, 22.801], [6.936, 9.82, 22.798], [8.9, 9.754, 19.132], [4.846, 4.821, 18.593], [7.104, 1.136, 17.818], [2.013, 1.059, 20.978], [9.745, 6.317, 22.747], [8.588, 2.98, 19.157], [8.375, 2.823, 21.27], [3.13, 9.81, 21.276], [6.264, 4.82, 17.062], [9.068, 1.148, 18.394], [3.569, 8.268, 16.889], [9.788, 4.57, 20.785], [2.017, 8.057, 20.984], [7.261, 4.576, 20.99], [2.013, 4.558, 20.979], [8.98, 2.098, 16.519], [9.747, 2.818, 22.742], [5.792, 8.066, 22.383], [3.129, 2.81, 21.271], [4.488, 7.37, 15.552], [9.786, 1.316, 14.025], [8.551, 6.309, 19.112], [7.333, 9.951, 15.66], [6.091, 8.806, 12.309], [0.744, 6.207, 15.918], [1.17, 8.413, 17.734], [4.27, 6.406, 11.156], [6.25, 3.277, 13.262]]}, "structure_after_r2SCAN": {"cell_angstrom": [10.5, 10.5, 28.0], "elements": "Si O O O O Si O Si O O O O O O O O Si O O O O Si Si O Si Si Si Si O O O O O O O O O Si O O O Si Si O O O Si O Si Si Si Si O O Si O O O O O O O Si Si O O Si Si O Si O O Hf O O O Hf O O Hf O Hf Hf Hf O O O Hf Hf Hf O O O O O O O O O O O Hf O Hf Hf O O O Hf Hf O Hf O Hf O O O O O Hf Hf O O O O O Hf O O O O Hf Hf O Hf O O O O O O O Hf Hf Ge O O Rb O O O Rb Ge", "tags": "111110011001101000000000011101110111111111001001100110110110101100000001212111111121211212121212122122221121111111212222212221112212211122221222111111111", "positions_angstrom": [[2.809, 0.316, 11.083], [4.374, 2.989, 13.143], [8.26, 10.123, 13.045], [8.364, 9.155, 10.622], [4.149, 0.392, 10.205], [8.188, 0.898, 6.842], [1.486, 5.811, 5.193], [4.548, 9.419, 13.11], [0.174, 6.096, 12.065], [5.612, 6.841, 7.19], [10.018, 4.666, 8.452], [8.176, 3.324, 9.895], [6.116, 4.113, 11.562], [2.063, 1.444, 7.813], [4.594, 10.656, 14.104], [3.98, 1.221, 5.864], [5.26, 0.381, 6.435], [0.76, 6.857, 7.508], [5.217, 0.581, 8.036], [10.128, 4.132, 5.946], [8.543, 2.496, 7.169], [6.962, 6.324, 7.988], [1.515, 7.2, 6.102], [6.756, 0.891, 6.03], [4.861, 9.972, 9.144], [0.97, 4.93, 11.267], [9.565, 2.551, 10.343], [8.555, 1.21, 12.887], [9.312, 0.175, 5.868], [2.083, 2.572, 14.085], [8.344, 5.36, 11.488], [2.312, 4.409, 12.047], [3.102, 7.544, 6.316], [3.242, 9.617, 12.098], [2.526, 1.789, 11.64], [3.421, 6.227, 15.96], [6.175, 9.29, 9.678], [1.976, 3.381, 17.979], [1.597, 10.446, 10.052], [10.325, 1.735, 9.149], [6.643, 5.508, 9.392], [2.794, 2.981, 12.725], [1.259, 4.335, 5.906], [4.125, 8.691, 8.451], [1.496, 5.602, 9.847], [7.865, 5.227, 7.123], [2.407, 1.551, 6.183], [8.294, 7.607, 12.626], [9.12, 6.223, 12.611], [0.943, 5.465, 8.329], [9.067, 4.085, 7.201], [7.688, 9.165, 9.158], [1.774, 0.327, 15.402], [0.387, 9.993, 7.732], [7.653, 8.983, 12.113], [0.086, 3.985, 15.352], [1.448, 0.438, 5.487], [9.178, 1.44, 11.412], [4.144, 8.031, 13.862], [7.754, 7.709, 8.421], [0.082, 3.621, 11.0], [8.077, 10.421, 8.187], [7.317, 4.549, 10.57], [9.879, 5.396, 15.501], [0.643, 8.482, 5.549], [5.111, 9.277, 6.111], [0.287, 9.986, 6.109], [4.492, 8.036, 6.994], [2.027, 2.975, 5.449], [0.948, 0.635, 8.733], [1.867, 4.512, 7.409], [0.417, 3.521, 18.374], [8.05, 10.17, 21.225], [5.618, 6.946, 18.648], [4.17, 10.163, 22.711], [9.095, 5.758, 14.127], [1.873, 10.417, 17.332], [8.716, 5.307, 16.727], [7.064, 1.857, 12.912], [1.85, 6.861, 17.294], [5.253, 2.422, 15.704], [4.886, 1.343, 18.693], [0.216, 1.408, 22.322], [4.391, 8.608, 18.74], [6.935, 1.421, 20.942], [2.068, 2.481, 16.649], [8.5, 8.199, 16.97], [5.467, 1.416, 22.336], [7.115, 6.794, 17.254], [2.807, 6.654, 21.231], [2.94, 10.107, 19.136], [1.361, 10.156, 22.75], [3.097, 6.858, 19.06], [4.17, 6.658, 22.713], [0.073, 0.886, 17.441], [1.362, 6.653, 22.75], [3.865, 0.71, 17.066], [6.615, 6.67, 22.764], [1.365, 3.155, 22.749], [0.302, 6.464, 18.628], [4.22, 4.914, 20.748], [0.218, 8.407, 22.327], [4.216, 1.411, 20.75], [0.217, 4.906, 22.326], [3.547, 1.536, 15.236], [5.382, 3.347, 18.485], [4.173, 3.166, 22.705], [6.841, 4.11, 14.532], [0.164, 2.054, 15.609], [9.584, 8.326, 18.58], [5.892, 7.91, 16.043], [6.734, 3.263, 16.614], [2.618, 4.842, 17.741], [9.543, 4.923, 18.687], [9.463, 1.42, 20.738], [2.928, 2.759, 19.115], [9.467, 8.415, 20.743], [4.22, 8.406, 20.753], [9.42, 10.17, 22.696], [5.466, 4.916, 22.338], [8.053, 6.67, 21.231], [5.666, 10.019, 18.978], [6.938, 8.418, 20.945], [6.616, 3.167, 22.758], [6.612, 10.167, 22.755], [8.615, 10.089, 19.071], [4.534, 5.158, 18.515], [6.82, 1.475, 17.806], [1.689, 1.406, 20.934], [9.421, 6.664, 22.704], [8.265, 3.332, 19.098], [8.051, 3.17, 21.227], [2.806, 10.157, 21.232], [5.986, 5.133, 16.972], [8.798, 1.482, 18.38], [3.288, 8.592, 16.845], [9.464, 4.918, 20.742], [1.693, 8.405, 20.941], [6.937, 4.923, 20.947], [1.689, 4.906, 20.936], [8.722, 2.355, 16.477], [9.423, 3.166, 22.698], [5.468, 8.413, 22.34], [2.805, 3.158, 21.228], [4.244, 7.663, 15.58], [9.622, 1.564, 13.993], [8.246, 6.631, 19.064], [7.15, 10.27, 15.66], [5.995, 9.041, 12.328], [0.483, 6.488, 15.881], [0.866, 8.721, 17.7], [4.279, 6.436, 11.384], [6.133, 3.316, 13.211]]}, "run_times": ["melt and quench of 2 cells with the learned potential PET-MAD, 64 runs (153 atoms): 1,929 to 5,661 s each on 4 vCPUs (AMD EPYC, Intel Xeon).", "r²SCAN relaxation, 128 runs (153 atoms): 96 to 841 s each on 16 vCPUs (AMD EPYC, Intel Xeon).", "HSE06 single point, 4 runs (153 atoms): 446 to 728 s each on 16 vCPUs (AMD EPYC, Intel Xeon)."]}